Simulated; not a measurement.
{"formula": "Ge(TeO3)2", "space_group": "P2_1/c", "property": "band gap under pressure", "method": {"name": "r²SCAN, from cells of slightly less and more volume with the shape and atoms relaxed, at 0 K", "program": "dft", "known_error": "In our tests of r²SCAN on nine mostly stiff crystals without moments, the gap's dE/d ln V was on average 1.0 eV from the measured one and its dE/dP 7 meV per GPa, though a soft crystal's error per GPa can be many times that."}, "notes": ["The slopes leave out spin–orbit coupling, which can change them.", "The remaining notes are on the crystal's structure and ground state.", "The gap in r²SCAN is typically 20 to 30% too narrow, by our tests."], "values": {"gap_slope_with_pressure_meV_per_GPa": -76.4, "gap_slope_with_log_volume_eV": 2.71, "least_direct_gap_slope_with_log_volume_eV": 1.28, "hydrostatic_bulk_modulus_GPa": 35.5}, "structure": {"cell": {"a": 5.249, "b": 7.129, "c": 8.955, "beta": 124.51}, "sites": [["Ge", "2a", 0, 0, 0], ["Te", "4e", 0.3, 0.1565, 0.7804], ["O", "4e", 0.1867, 0.0877, 0.2383], ["O", "4e", 0.2742, 0.7076, 0.588], ["O", "4e", 0.2882, 0.1477, 0.9887]], "relaxed_in": "r²SCAN", "starting_structure": "a measured one from the Crystallography Open Database"}, "ground_state": {"method": "r²SCAN", "program": "dft", "energy_above_hull_meV_per_atom": 0, "band_gap_eV": 4.48, "band_gap_with_spin_orbit_eV": 4.39, "magnetic_order": "none"}, "notes_on_the_results": {"notes": ["With 2% less and more volume (steps of 0.02 in ln V), and the shape and atoms relaxed, the pressure changes by +0.73 and −0.69 GPa, which is a bulk modulus of 35.5 GPa. Each 1% of volume changes a by 0.14%, b by 0.50% and c by 0.36%, and the angles too.", "The r²SCAN gap changes by −55 meV when squeezed and by +54 meV when stretched, so dE/d ln V is 2.71 eV and dE/dP is −76.4 meV per GPa.", "The least direct gap changes by −26 meV when squeezed and by +25 meV when stretched, so its dE/d ln V is 1.28 eV and its dE/dP is −36.1 meV per GPa."]}, "run_times": {"this_property": ["r²SCAN relaxation in a fixed cell, 9 runs (18 atoms, 144 k-points): from 14 s (3 steps) to 64 s (6 steps) on 16 vCPUs, summing to 3.7 min.", "r²SCAN single point with band energies, 3 runs (18 atoms, bands at 64 k-points): from 8 s (36 k-points) to 13 s (40 k-points) on 16 vCPUs, summing to 30 s.", "Together these used 67 vCPU-minutes."]}}